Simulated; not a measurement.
{"series": "Ions by the loss of F from GeF₃₋ₙ(OH)ₙ, in the gas", "what_changes": "the number of F ligands that OH replaces, n", "about": "These values are gathered from the members' own records, and the series may have further members that aren't given here. A pair of members is compared in the methods that have both. The methods disagree on it if two put it in opposite orders, each by more than any stated margin, and it's otherwise too close to tell if one is within that margin. Signs are counted likewise. A percentage is null where the mean size is within the margin. Agreement between methods doesn't show that they're right.", "quantities": [{"quantity": "the threshold at 0 K of dissociative attachment, with the electron on what is lost, in eV", "methods_and_checks": ["A threshold is the least energy that an electron has to bring for the parts at rest, with no barrier or resonance calculated, and a negative one means that the step gives out energy. Single points in PySCF, in a triple-zeta basis with diffuse functions (quadruple zeta for CCSD(T)), on ωB97X-D3(BJ) structures, with a shared spin–orbit shift and, unless the value is vertical, zero-point energy. A member may never have been made. Each ion has the lowest form that any start reached. Other isomers weren't searched for, and may lie lower. Thresholds of attachment aren't checked against measurements."], "members": [{"member": "e⁻ + GeF3 → GeF2 + F⁻", "ωB97M-V": -0.57, "PBE0-D3(BJ)": -0.37, "r²SCAN-D4": -0.23, "B2GP-PLYP-D3(BJ)": -0.5, "CCSD(T)": -0.48}, {"member": "e⁻ + GeF2(OH) → GeF(OH) + F⁻", "ωB97M-V": -0.47, "PBE0-D3(BJ)": -0.28, "r²SCAN-D4": -0.14, "B2GP-PLYP-D3(BJ)": -0.41, "CCSD(T)": -0.39}, {"member": "e⁻ + GeF(OH)2 → Ge(OH)2 + F⁻", "ωB97M-V": -0.3, "PBE0-D3(BJ)": -0.11, "r²SCAN-D4": 0.01, "B2GP-PLYP-D3(BJ)": -0.26, "CCSD(T)": -0.24}], "agreement": {"margin": 0.05, "all methods": {"on_each_member's_sign": {"agree": 2, "disagree": 0, "too_close_to_tell": 1}, "on_each_pair's_order": {"agree": 3, "disagree": 0}}, "PBE0-D3(BJ) against ωB97M-V": {"on_each_member's_sign": {"agree": 3, "disagree": 0}, "on_each_pair's_order": {"agree": 3, "disagree": 0}, "mean_difference": 0.193, "mean_absolute_difference_as_percent_of_the_mean_size": 43.3, "mean_absolute_difference_in_changes_between_members_as_percent_of_their_mean_size": 3.7}, "r²SCAN-D4 against ωB97M-V": {"on_each_member's_sign": {"agree": 2, "disagree": 0, "too_close_to_tell": 1}, "on_each_pair's_order": {"agree": 3, "disagree": 0}, "mean_difference": 0.327, "mean_absolute_difference_as_percent_of_the_mean_size": 73.1, "mean_absolute_difference_in_changes_between_members_as_percent_of_their_mean_size": 11.1}, "B2GP-PLYP-D3(BJ) against ωB97M-V": {"on_each_member's_sign": {"agree": 3, "disagree": 0}, "on_each_pair's_order": {"agree": 3, "disagree": 0}, "mean_difference": 0.0567, "mean_absolute_difference_as_percent_of_the_mean_size": 12.7, "mean_absolute_difference_in_changes_between_members_as_percent_of_their_mean_size": 11.1}, "CCSD(T) against ωB97M-V": {"on_each_member's_sign": {"agree": 3, "disagree": 0}, "on_each_pair's_order": {"agree": 3, "disagree": 0}, "mean_difference": 0.0767, "mean_absolute_difference_as_percent_of_the_mean_size": 17.2, "mean_absolute_difference_in_changes_between_members_as_percent_of_their_mean_size": 11.1}}}, {"quantity": "the threshold at 0 K of dissociative ionisation, in eV", "methods_and_checks": ["A threshold is the least energy that an electron has to bring for the parts at rest, with no barrier or resonance calculated, and a negative one means that the step gives out energy. Single points in PySCF, in a triple-zeta basis with diffuse functions (quadruple zeta for CCSD(T)), on ωB97X-D3(BJ) structures, with a shared spin–orbit shift and, unless the value is vertical, zero-point energy. A member may never have been made. Each ion has the lowest form that any start reached. Other isomers weren't searched for, and may lie lower. The check that follows covers only the members that are marked as within it. On 16 measured thresholds of dissociative ionisation (of halomethanes, three hydrides and three carbonyls), ωB97M-V is off by a mean of 0.25 eV (2.1%), which passes the limit of 3% that was set beforehand, as do its trends."], "members": [{"member": "e⁻ + GeF3 → GeF2⁺ + F + 2 e⁻", "ωB97M-V": 14.31, "PBE0-D3(BJ)": 14.27, "r²SCAN-D4": 14.42, "B2GP-PLYP-D3(BJ)": 14.36, "CCSD(T)": 14.46}, {"member": "e⁻ + GeF2(OH) → GeF(OH)⁺ + F + 2 e⁻", "ωB97M-V": 13.46, "PBE0-D3(BJ)": 13.4, "r²SCAN-D4": 13.54, "B2GP-PLYP-D3(BJ)": 13.5, "CCSD(T)": 13.59}, {"member": "e⁻ + GeF(OH)2 → Ge(OH)2⁺ + F + 2 e⁻", "ωB97M-V": 12.76, "PBE0-D3(BJ)": 12.69, "r²SCAN-D4": 12.81, "B2GP-PLYP-D3(BJ)": 12.78, "CCSD(T)": 12.88}], "agreement": {"margin": 0.05, "all methods": {"on_each_member's_sign": {"agree": 3, "disagree": 0}, "on_each_pair's_order": {"agree": 3, "disagree": 0}}, "PBE0-D3(BJ) against ωB97M-V": {"on_each_member's_sign": {"agree": 3, "disagree": 0}, "on_each_pair's_order": {"agree": 3, "disagree": 0}, "mean_difference": -0.0567, "mean_absolute_difference_as_percent_of_the_mean_size": 0.4, "mean_absolute_difference_in_changes_between_members_as_percent_of_their_mean_size": 1.9}, "r²SCAN-D4 against ωB97M-V": {"on_each_member's_sign": {"agree": 3, "disagree": 0}, "on_each_pair's_order": {"agree": 3, "disagree": 0}, "mean_difference": 0.08, "mean_absolute_difference_as_percent_of_the_mean_size": 0.6, "mean_absolute_difference_in_changes_between_members_as_percent_of_their_mean_size": 3.9}, "B2GP-PLYP-D3(BJ) against ωB97M-V": {"on_each_member's_sign": {"agree": 3, "disagree": 0}, "on_each_pair's_order": {"agree": 3, "disagree": 0}, "mean_difference": 0.0367, "mean_absolute_difference_as_percent_of_the_mean_size": 0.3, "mean_absolute_difference_in_changes_between_members_as_percent_of_their_mean_size": 1.9}, "CCSD(T) against ωB97M-V": {"on_each_member's_sign": {"agree": 3, "disagree": 0}, "on_each_pair's_order": {"agree": 3, "disagree": 0}, "mean_difference": 0.133, "mean_absolute_difference_as_percent_of_the_mean_size": 1.0, "mean_absolute_difference_in_changes_between_members_as_percent_of_their_mean_size": 1.9}}}, {"quantity": "the threshold at 0 K of dissociative attachment, with the electron on what remains, in eV", "methods_and_checks": ["A threshold is the least energy that an electron has to bring for the parts at rest, with no barrier or resonance calculated, and a negative one means that the step gives out energy. Single points in PySCF, in a triple-zeta basis with diffuse functions (quadruple zeta for CCSD(T)), on ωB97X-D3(BJ) structures, with a shared spin–orbit shift and, unless the value is vertical, zero-point energy. A member may never have been made. Each ion has the lowest form that any start reached. Other isomers weren't searched for, and may lie lower. Thresholds of attachment aren't checked against measurements."], "members": [{"member": "e⁻ + GeF3 → GeF2⁻ + F", "ωB97M-V": 2.06, "PBE0-D3(BJ)": 2.02, "r²SCAN-D4": 2.19, "B2GP-PLYP-D3(BJ)": 2.13, "CCSD(T)": 2.16}, {"member": "e⁻ + GeF2(OH) → GeF(OH)⁻ + F", "ωB97M-V": 2.52, "PBE0-D3(BJ)": 2.48, "r²SCAN-D4": 2.64, "B2GP-PLYP-D3(BJ)": 2.58, "CCSD(T)": 2.59}, {"member": "e⁻ + GeF(OH)2 → Ge(OH)2⁻ + F", "ωB97M-V": 3.0, "PBE0-D3(BJ)": 2.97, "r²SCAN-D4": 3.12, "B2GP-PLYP-D3(BJ)": 3.06, "CCSD(T)": 3.05}], "agreement": {"margin": 0.05, "all methods": {"on_each_member's_sign": {"agree": 3, "disagree": 0}, "on_each_pair's_order": {"agree": 3, "disagree": 0}}, "PBE0-D3(BJ) against ωB97M-V": {"on_each_member's_sign": {"agree": 3, "disagree": 0}, "on_each_pair's_order": {"agree": 3, "disagree": 0}, "mean_difference": -0.0367, "mean_absolute_difference_as_percent_of_the_mean_size": 1.5, "mean_absolute_difference_in_changes_between_members_as_percent_of_their_mean_size": 1.1}, "r²SCAN-D4 against ωB97M-V": {"on_each_member's_sign": {"agree": 3, "disagree": 0}, "on_each_pair's_order": {"agree": 3, "disagree": 0}, "mean_difference": 0.123, "mean_absolute_difference_as_percent_of_the_mean_size": 4.9, "mean_absolute_difference_in_changes_between_members_as_percent_of_their_mean_size": 1.1}, "B2GP-PLYP-D3(BJ) against ωB97M-V": {"on_each_member's_sign": {"agree": 3, "disagree": 0}, "on_each_pair's_order": {"agree": 3, "disagree": 0}, "mean_difference": 0.0633, "mean_absolute_difference_as_percent_of_the_mean_size": 2.5, "mean_absolute_difference_in_changes_between_members_as_percent_of_their_mean_size": 1.1}, "CCSD(T) against ωB97M-V": {"on_each_member's_sign": {"agree": 3, "disagree": 0}, "on_each_pair's_order": {"agree": 3, "disagree": 0}, "mean_difference": 0.0733, "mean_absolute_difference_as_percent_of_the_mean_size": 2.9, "mean_absolute_difference_in_changes_between_members_as_percent_of_their_mean_size": 5.3}}}]}